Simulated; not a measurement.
{"formula": "HfTe2", "space_group": "P6_3mc", "property": "electric field gradients and quadrupole couplings", "method": {"name": "r²SCAN+rVV10", "program": "dft", "known_error": "In our tests on 74 crystals, 83 quadrupole couplings of various elements lay typically 10% from the measured ones, and within 25% four times in five, though small ones can be far off."}, "notes": ["The gradients are for atoms at rest. Vzz is the tensor's principal value of largest size. A coupling is the size of eQVzz/h, for the isotope's tabulated quadrupole moment Q (Stone, IAEA, INDC(NDS)-0833, 2021). A site's number counts its element's sites in the structure's order.", "Spin–orbit coupling is left out, which can move the gradients at and beside Hf and Te. In our tests it moved some heavy elements' by next to nothing, and Bi's in Bi₂Se₃ by over half."], "caution": "Some of these results are doubtful; see the notes after them.", "values": {"sites": {"Hf": {"Vzz_1e21_V_per_m2": -10.1, "asymmetry": 0.0, "Vzz_axis": "along c", "isotope": "177Hf", "quadrupole_coupling_size_MHz": 821, "highest_NQR_line_MHz": 176}, "Te1": {"Vzz_1e21_V_per_m2": -3.09, "asymmetry": 0.0}, "Te2": {"Vzz_1e21_V_per_m2": -3.18, "asymmetry": 0.0}}}, "structure": {"cell": {"a": 3.976, "c": 13.743}, "sites": [["Hf", "2b", "1/3", "2/3", 0], ["Te", "2a", 0, 0, 0.1273], ["Te", "2b", "1/3", "2/3", 0.3734]], "relaxed_in": "r²SCAN+rVV10", "starting_structure": "a calculated one from the Open Quantum Materials Database"}, "ground_state": {"method": "r²SCAN+rVV10", "program": "dft", "energy_above_hull_meV_per_atom": 7, "magnetic_order": "none"}, "notes_on_the_results": {"notes": ["At Te1 and Te2, a coarser mesh of k-points may change the gradient by up to a quarter, or by 0.04 × 10²¹ V/m² where it is small.", "The remaining notes are on the crystal's structure and ground state.", "The crystal lies 7 meV per atom above another structure of this formula, one from the Materials Project in space group P-3m1.", "The ground state's bands, in r²SCAN+rVV10, touch or overlap only slightly, and that functional can close a real gap.", "Spin–orbit coupling takes the ground state's density of states at the Fermi level from 0.14 to 0.22 per eV per atom."]}, "run_times": {"this_property": ["r²SCAN+rVV10 single point with electric field gradients (6 atoms, 2,646 k-points): 21 s on 16 vCPUs (AMD EPYC).", "r²SCAN+rVV10 single point with electric field gradients (6 atoms, 1,280 k-points): 31 s on 4 vCPUs (AMD EPYC).", "Together these used 7.7 vCPU-minutes."]}}